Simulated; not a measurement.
{"formula": "Cu13CrGe3S16", "space_group": "P-43n", "property": "band gap", "method": {"name": "HSE06, without phonons or spin–orbit coupling", "program": "dft", "known_error": "In our tests HSE06 and r²SCAN disagreed on which magnets are half-metals, as on Co₂MnSi and Co₂FeSi, and we have no test of one spin's gap against measurement."}, "notes": ["HSE06 exaggerates a metal's splitting of the spins, and can make a half-metal of one that really has no such gap, or no moments.", "The calculation keeps the crystal's symmetry, so it could miss a gap that needs orbitals or charges to order, or atoms to pair.", "The remaining notes are on the crystal's structure and ground state.", "r²SCAN can give a metal moments that are too large, or that the real one lacks, and can choose the wrong order."], "caution": "The crystal's structure or ground state is in some doubt; see the notes after the results.", "structure": {"cell": {"a": 10.505}, "sites": [["Cu", "6c", 0.25, 0.5, 0], ["Cu", "8e", 0.251, 0.251, 0.251], ["Cu", "12f", 0.2557, 0, 0], ["Cr", "2a", 0, 0, 0], ["Ge", "6d", 0.25, 0, 0.5], ["S", "8e", 0.3795, 0.3795, 0.3795], ["S", "24i", 0.1226, 0.3734, 0.6287]], "relaxed_in": "r²SCAN", "starting_structure": "a measured one from the Crystallography Open Database"}, "values": {"band_gap_eV": 0.0, "gap_of_one_spin_eV": 0.42}, "ground_state": {"method": "r²SCAN", "program": "dft", "energy_above_hull_meV_per_atom": 1, "band_gap_eV": 0.0, "magnetic_order": "ferromagnetic", "kind_of_order_is_decided_in_this_method": false}, "notes_on_the_results": {"notes": ["It is a half-metal in HSE06: the majority spin has a gap of 0.42 eV, with the Fermi level about 0.3 eV above the gap's lower edge.", "In r²SCAN it isn't a half-metal.", "The remaining notes are on the crystal's structure and ground state.", "The magnetic order is undecided, since the lowest states are too close to rank with confidence."]}, "run_times": {"this_property": ["HSE06 single point with band energies, 2 runs (66 atoms, 4 k-points, bands at 3 k-points, spin-polarised): 2.2 to 3.0 min each on 32 vCPUs (AMD EPYC).", "PBEsol+U single point, 4 runs (66 atoms, 4 k-points, spin-polarised): 26 to 42 s each on 4 vCPUs (AMD EPYC), summing to 2.4 min.", "PBEsol+U search for the lowest filling of the orbitals (66 atoms, 4 k-points, spin-polarised, light settings): 1.9 min on 4 vCPUs (AMD EPYC).", "Together these used 3.1 vCPU-hours."]}}